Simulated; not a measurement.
{"formula": "SrLaGaO4", "space_group": "I4mm", "property": "point defect", "of": {"defect": "Ga vacancy"}, "method": {"name": "r²SCAN supercell at one k-point, searched from several starting structures in PBEsol, corrected for its size, and set against HSE06's band edges", "program": "VASP 6.6.1, with our DFT code for the band edges and the permittivity, and pydefect 0.10.1 for the correction", "known_error": "This sort of defect wasn't checked systematically, but donors' levels deeper than 0.1 eV were 0.4 eV from measured ones on average, and anion vacancies' 0.6 eV, and localised holes were up to 0.8 eV too deep; formation energies were 0.5 eV off for Schottky and Frenkel pairs, nearly all in halides, and a like calculation of neutral oxygen vacancies was 0.8 eV off."}, "notes": ["Charges from +3 to −3 were calculated, in a supercell of 63 atoms whose images lie 10.3 Å apart. There, at one mean-value k-point, away from Γ, VASP relaxed 52 defect structures with PBEsol, and then, with r²SCAN, the best at each charge that the defect held. A relaxation stops, often at its first step in the second functional, once it is predicted to gain under 4 meV more in the first or 8 meV in the second, and that gain is counted. One that runs out of steps may have up to 50 meV left. The size correction (after Kumagai and Oba) uses a static permittivity of 21 to 29 by axis.", "At a charge of −1 or above, the vacancy's holes can bond the anions around it in many ways. So further starting structures brought those anions together, or moved one towards the empty site. The most promising new structures, if any, were also relaxed in r²SCAN, and count where it finds them clearly lower. A still lower one isn't ruled out. Much of the conduction-band bottom lies on La, whose 4f levels r²SCAN misplaces, so the defect's levels are less sure than usual.", "The remaining notes are on the crystal's structure and ground state.", "The gap in r²SCAN is typically 20 to 30% too narrow, by our tests."], "caution": "Some of these results are doubtful; see the notes after them.", "values": {"host_band_gap_eV": 4.79, "stable_charges": null, "transition_levels": [{"charges": "0/-2", "above_valence_band_eV": null, "below_conduction_band_eV": null}, {"charges": "-2/-3", "above_valence_band_eV": 1.92, "below_conduction_band_eV": 2.87, "kind": "hole localised at the defect"}], "formation_energy_with_fermi_level_at_valence_band_top_eV": {"+3": 2.04, "+1": 3.24, "0": null, "-1": 6.09, "-2": 7.1, "-3": 9.01}, "formation_energy_with_fermi_level_in_mid_gap_eV": 1.83, "growth_for_these_energies": {"favours_the_defect": "most", "chemical_potentials_from_elements_at_0_K_eV": {"Ga": -4.13}, "in_equilibrium_with": ["O₂ gas at 1000 K and 1 bar", "solid La₃GaO₆ from the Materials Project", "solid SrO from the Materials Project"]}, "opposite_growth": {"chemical_potentials_from_elements_at_0_K_eV": {"Ga": -0.03}, "in_equilibrium_with": ["solid La₃GaO₆ from the Materials Project", "solid SrGa₄ from the Materials Project", "solid Sr₃Ga₄O₉ from the Materials Project"], "adds_to_formation_energy_eV": 4.1}, "unpaired_electrons": {"-2": 1, "-3": 0}, "capture_of_a_carrier": {"charge_before": -2, "captures": "electron", "zero_phonon_line_eV": 2.87, "relaxation_energy_eV": 0.78, "mean_phonon_energy_meV": 39, "huang_rhys_factor": 19.8, "classical_barrier_to_nonradiative_capture_eV": 1.4, "emission_peak_if_radiative_eV": 2.09, "emission_width_at_300_K_eV": 0.51}}, "structure": {"cell": {"a": 3.849, "c": 12.575}, "sites": [["Sr", "2a", 0, 0, 0], ["La", "2a", 0, 0, 0.2836], ["Ga", "2a", 0, 0, 0.6353], ["O", "2a", 0, 0, 0.4739], ["O", "2a", 0, 0, 0.8068], ["O", "4b", 0, 0.5, 0.147]], "relaxed_in": "r²SCAN", "starting_structure": "a calculated one from the Materials Project"}, "ground_state": {"method": "r²SCAN", "program": "our DFT code", "energy_above_hull_meV_per_atom": 0, "magnetic_order": "none"}, "notes_on_the_results": {"notes": ["Aligned by the mean electrostatic potential, HSE06's valence-band top lies 0.75 eV below r²SCAN's, and its conduction-band bottom 0.28 eV above r²SCAN's, whose gap is 3.76 eV with the supercell's settings. Unless it is said below, a deep level stays put while those edges move, so its depth changes by that edge's shift.", "The level (0/−2) isn't settled: at a charge of 0, its hole might trap itself in so polar a crystal, and no distortion that would trap it was calculated. At the level (−2/−3) the hole is localised on a single O (one with 4 La and 1 Sr neighbours). Its energy is taken from the orbital that it empties, in the distorted cell with that orbital filled, since r²SCAN would spread it out, and moves with the valence-band top from r²SCAN to HSE06.", "At a charge of −3, its 6 nearest O (at first 1.93 to 2.16 Å away) move about 0.15 Å outwards. At a charge of +1, one O atom nearby moves 1.5 Å, and then has 2 O at 1.47 Å. At a charge of +3, one O atom nearby moves 2.1 Å, into the empty site, and then has 3 O at 1.46 to 1.51 Å. At a charge of −2 the defect has the localised hole. 74% of its orbital is on one O, with 7% on one Sr nearby. The O's bond to Sr, of 2.30 Å, lengthens by 0.02 Å, and its 4 bonds to La, of 2.65 Å, lengthen by 0.12 Å.", "At a charge of −1 it or the atoms near it can rearrange, but the best such structure that was found misses being stable by 0.28 eV where it comes nearest: its 6 nearest O (at first 1.93 to 2.16 Å away) move by up to 0.2 Å outwards and 0.2 Å inwards, and two O have formed a bond of 1.50 Å.", "At a charge of −2 the defect can capture an electron from the conduction-band bottom, which frees 2.87 eV. The atoms then move, by 3.4 amu^½ Å in mass-weighted distance, and give 0.78 eV to phonons, so the emission peaks at 2.09 eV. Of that relaxation, 0.21 eV is the correction for the cell's size, mostly for the ions' polarisation beyond it. The motion and its forces are only those within the cell. By the forces that set off that motion, the phonons' mean energy is 39 meV, and so the Huang–Rhys factor is 20. That makes the band 0.41 eV wide at half its height in the cold, and 0.51 eV at 300 K. The two states' parabolas cross 1.4 eV up, which is the classical barrier to capture without light. Any error in HSE06's gap passes into these energies. Stiff modes rule the phonons' mean energy, so the Huang–Rhys factor is a lower bound. In our tests in GaN, this method's emission peaks were 0.15 to 0.9 eV too low.", "These further numbers aren't settled. A state at a charge of 0 isn't counted, since this method can't put a further, loosely held hole on the same footing as the trapped first one. If it is counted, then by r²SCAN's own states, at +3, +2, +1, 0, −1, −2 and −3, without the trapped one, (+1/0) lies 1.39 eV above the valence-band top, and (0/−1) lies 1.45 eV above the valence-band top.", "By this method a hole also traps itself in the perfect crystal, by 0.59 eV, so no more than the rest of its depth binds it to the defect. Whether a charge more positive than 0 is stable isn't known, since that turns on an energy that this method can't give.", "These numbers aren't settled, and are only for information. The charges that came out stable are +3, +1, −2 and −3. With the Fermi level at the valence-band top, the formation energy came out at 2.66 eV at a charge of +2 and 6.04 eV or less at 0. A bound isn't a run's energy, but that of the next charge with a weakly bound carrier added. Counted from the valence-band top, the runs put the level (+3/+1) at 0.60 eV and the level (+1/−2) at 1.28 eV.", "O₂ is taken as no richer than at 1000 K and 1 bar, and all else is at 0 K. With the Fermi level less than 1.78 eV below the conduction-band bottom its energy is below zero, so it would form until it had pushed the Fermi level back.", "At a charge of +3 it has in effect become O on Ga's site beside a vacancy of O. No barrier to that change was calculated, so a plain vacancy may persist, with other levels. Only the nearest neighbours are listed, so longer bonds may be left out. HSE06 often makes so wide a gap too narrow, by a few tenths of an eV or, in the widest, by over 2 eV, so levels may lie further from one edge or both than is given, and one just inside the true gap may be missed. The edges' error also passes into the formation energies of charged states, and of those with a shallow or localised carrier."]}, "run_times": {"this_property": ["Our DFT code, r²SCAN single point (7 atoms, 100 k-points): 5 s on 4 vCPUs (Intel Xeon).", "Our DFT code, HSE06 single point with band energies (7 atoms, 75 k-points, bands at 4 k-points): 23 s on 16 vCPUs (Intel Xeon).", "Our DFT code, r²SCAN single point with band energies (7 atoms, 243 k-points, bands at 4 k-points): 5 s on 4 vCPUs (Intel Xeon).", "Our DFT code, r²SCAN DFPT Γ-point phonons, permittivity and Born charges with their ground state (7 atoms, 100 k-points, further k-points of its own for the field's response): 29 s on 4 vCPUs (AMD EPYC).", "pydefect, finite-size charge corrections, 65 runs: 1 to 5 s each on 4 vCPUs, summing to 2.2 min.", "Its runs, timed or not, include those on the perfect crystal, and any on an element, but not those behind its hull of competing phases."]}}